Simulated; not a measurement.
{"material": "amorphous Al₄₈Si₂₅Na₁₅Y₁₂ oxide", "family": "silicate glasses and oxynitrides", "design": {"base": "Al", "second": "Y", "second_percent": 12, "third": "Si", "third_percent": 25, "fourth": "Na", "fourth_percent": 15, "nitrogen": 0}, "nominal_atomic_percent": {"Al": 19.39, "Na": 6.06, "O": 59.6, "Si": 10.1, "Y": 4.85}, "method": "One cell of this glass, which learned potentials quenched from the melt and DFT then relaxed. One cell's values scatter about the glass's. Springs kept the hot anions from pairing. So fast a quench leaves more disorder than a real glass has, and the composition may really crystallise or unmix. VASP then calculated the cells in r²SCAN+rVV10 at one k-point, without spin. A cell counts as relaxed if no force is over 0.15 eV/Å. A learned potential proposes how the ions follow a strain or a field, and directions in which it slides are pinned. That can leave one cell's modulus a fifth too high. The moduli are Voigt's averages, an upper bound. Neighbours are counted within 1.32 times the cation's usual distance to its three nearest anions, and their means are over the cations. The mean bond length averages each kind of bond's median. The formation energy is from the elements' crystals and molecules, whose runs had their own cutoff and k-meshes, with no correction. The electrons' responses are plain r²SCAN's. The spectrum is of independent electrons on a finer mesh, with the empty bands raised by HSE06's shift. Tauc's line is fitted where α is 30,000 to 200,000 per cm, and no gap is given where it ends well below the cells' lowest transitions. The index is at 633 nm, from ε∞ in a finite field, with that spectrum's dispersion.", "check_against_measurements": {"summary": "Against measurements on dense films and bulk glasses of oxides and oxynitrides, this method's mean error, and its root-mean-square error in a change, were: density 1% low and 5% (45 cases); Young's modulus 18% low and 21% (29 cases); index 1% high and 3% (34 cases); dielectric constant κ 3% low and 37% (76 cases); Tauc gap 13% low and 23% (31 cases, and 1 with no value). Over amorphous materials of all sorts, they were 1% high and 2% for 50 bond lengths, and 1% high and 13% for 53 coordination numbers. No formation energy or thermal conductivity was compared.", "properties": {"density": {"bar": "met", "least_change_taken_as_resolved": "12%"}, "Young's modulus": {"bar": "missed, with an error in a change of 21% (23% among films), against a bar of 11% and 64% for predicting no change", "least_change_taken_as_resolved": "26%"}, "refractive index": {"bar": "missed, with an error in a change of 4.1% among films, against a bar of 3.5% and 19% for predicting no change", "least_change_taken_as_resolved": "7%"}, "dielectric constant κ": {"bar": "missed, with an error in a change of 37% (45% among films), against a bar of 15% and 90% for predicting no change", "least_change_taken_as_resolved": "57%"}, "Tauc gap": {"bar": "missed, with an error in a change of 23%, against a bar of 9% and 39% for predicting no change", "least_change_taken_as_resolved": "26%"}, "mean bond length": {"bar": "missed, with an error in a change of 2.7% among films, against a bar of 2% and 22% for predicting no change", "least_change_taken_as_resolved": "4%"}, "mean coordination number": {"bar": "missed, with an error in a change of 13% (15% among films), against a bar of 10% and 69% for predicting no change", "least_change_taken_as_resolved": "17%"}}}, "atoms_in_the_cell": {"Al": 19, "Na": 6, "O": 59, "Si": 10, "Y": 5}, "density_g_per_cm3": 3.023, "youngs_modulus_gpa": 93.15, "mean_coordination": 4.675, "mean_bond_length_angstrom": 1.956, "formation_energy_ev_per_atom": -3.182, "static_dielectric_constant": 7.367, "refractive_index": 1.619, "tauc_gap_ev": 6.288, "bulk_modulus_gpa": 70.523, "shear_modulus_gpa": 36.391, "electronic_dielectric_constant": 2.581, "hse06_gap_between_levels_at_gamma_ev": 5.796, "failures": [], "structure_from_the_learned_potential": {"cubic_cell_side_angstrom": 10.861, "positions_angstrom": {"Al": [[9.679, 0.177, 8.718], [1.418, 3.682, 10.733], [1.526, 2.384, 2.629], [1.901, 6.597, 10.26], [4.661, 6.237, 8.818], [6.651, 6.873, 0.575], [10.203, 5.073, 9.079], [1.518, 1.479, 8.379], [5.514, 10.139, 5.022], [8.049, 9.808, 3.511], [2.759, 5.737, 4.186], [7.912, 6.311, 3.386], [7.052, 1.808, 4.309], [0.185, 0.992, 0.372], [2.987, 9.327, 8.648], [4.247, 8.186, 2.426], [4.268, 0.535, 7.278], [6.08, 8.754, 7.834], [5.913, 2.645, 0.46]], "Na": [[5.239, 10.212, 0.138], [4.264, 5.373, 1.361], [9.127, 3.919, 1.249], [4.111, 3.881, 6.09], [8.269, 4.542, 6.319], [9.864, 8.724, 0.97]], "O": [[1.919, 4.248, 6.474], [2.374, 5.099, 0.172], [0.617, 6.298, 9.078], [3.322, 6.352, 5.748], [4.066, 4.659, 8.432], [8.475, 10.346, 1.949], [7.858, 2.205, 5.854], [0.739, 10.328, 1.021], [10.636, 4.006, 10.347], [4.756, 8.964, 3.946], [4.119, 0.195, 5.511], [6.392, 8.999, 6.039], [2.585, 0.182, 8.027], [9.06, 10.073, 4.902], [7.063, 5.897, 1.947], [8.015, 8.202, 7.978], [9.175, 9.785, 9.802], [6.7, 0.066, 4.04], [4.725, 2.554, 10.052], [4.528, 9.637, 7.849], [3.226, 1.835, 2.998], [0.669, 3.904, 2.667], [7.251, 3.607, 10.728], [1.011, 5.822, 4.406], [8.533, 1.355, 8.219], [5.049, 3.344, 1.81], [3.499, 4.19, 3.849], [1.397, 7.846, 0.523], [2.95, 9.383, 2.076], [10.388, 10.292, 7.277], [5.278, 7.867, 1.066], [3.256, 7.233, 9.236], [6.714, 1.161, 0.938], [10.403, 4.603, 7.36], [3.709, 6.705, 3.113], [10.708, 7.823, 6.233], [6.886, 3.485, 8.064], [5.483, 7.075, 7.539], [2.201, 2.895, 9.275], [9.412, 5.36, 3.439], [8.1, 8.07, 3.541], [9.455, 1.557, 0.759], [6.487, 9.272, 9.497], [8.483, 5.323, 9.027], [8.222, 1.965, 3.01], [0.82, 1.15, 3.623], [5.523, 2.623, 4.308], [8.086, 7.641, 10.768], [6.071, 0.896, 7.297], [3.886, 2.259, 7.516], [2.924, 9.77, 10.356], [0.539, 2.043, 6.978], [1.128, 10.045, 5.362], [7.255, 6.197, 5.063], [6.047, 5.744, 9.938], [1.395, 2.191, 0.88], [1.737, 8.616, 7.606], [0.245, 0.917, 9.473], [10.562, 3.544, 5.048]], "Si": [[0.585, 9.228, 6.644], [0.491, 3.603, 6.509], [3.821, 3.128, 8.859], [1.982, 9.338, 0.721], [8.196, 1.048, 1.617], [7.175, 4.497, 9.403], [8.005, 8.706, 9.549], [7.277, 1.939, 7.418], [10.818, 4.716, 3.854], [4.387, 2.992, 3.226]], "Y": [[10.299, 0.901, 5.265], [1.469, 6.378, 6.993], [8.568, 8.118, 5.865], [2.614, 10.69, 3.951], [5.26, 7.128, 5.311]]}}, "structure_relaxed_by_dft": {"cubic_cell_side_angstrom": 10.842, "positions_angstrom": {"Al": [[9.664, 0.18, 8.713], [1.415, 3.681, 10.71], [1.535, 2.381, 2.624], [1.899, 6.592, 10.24], [4.652, 6.235, 8.806], [6.647, 6.855, 0.577], [10.181, 5.073, 9.059], [1.509, 1.474, 8.361], [5.5, 10.123, 5.019], [8.02, 9.78, 3.504], [2.754, 5.733, 4.167], [7.888, 6.281, 3.381], [7.041, 1.811, 4.307], [0.188, 0.993, 0.38], [2.99, 9.302, 8.637], [4.25, 8.177, 2.42], [4.256, 0.533, 7.266], [6.082, 8.742, 7.824], [5.897, 2.634, 0.448]], "Na": [[5.22, 10.202, 0.137], [4.272, 5.362, 1.361], [9.104, 3.919, 1.254], [4.098, 3.889, 6.073], [8.249, 4.517, 6.312], [9.858, 8.701, 0.982]], "O": [[1.918, 4.232, 6.46], [2.382, 5.091, 0.163], [0.622, 6.29, 9.056], [3.325, 6.34, 5.731], [4.05, 4.664, 8.411], [8.452, 10.318, 1.944], [7.857, 2.196, 5.849], [0.735, 10.313, 1.037], [10.612, 4.008, 10.332], [4.759, 8.947, 3.935], [4.1, 0.19, 5.5], [6.389, 8.99, 6.032], [2.583, 0.182, 8.017], [9.05, 10.04, 4.882], [7.041, 5.859, 1.941], [8.009, 8.19, 7.968], [9.172, 9.768, 9.802], [6.688, 0.072, 4.04], [4.71, 2.549, 10.023], [4.529, 9.621, 7.84], [3.231, 1.815, 2.993], [0.674, 3.899, 2.651], [7.236, 3.597, 10.706], [1.008, 5.816, 4.403], [8.513, 1.357, 8.227], [5.042, 3.333, 1.801], [3.475, 4.18, 3.826], [1.381, 7.833, 0.523], [2.951, 9.363, 2.073], [10.356, 10.274, 7.27], [5.28, 7.857, 1.062], [3.257, 7.242, 9.229], [6.694, 1.15, 0.928], [10.376, 4.597, 7.347], [3.699, 6.696, 3.091], [10.688, 7.804, 6.222], [6.867, 3.483, 8.042], [5.481, 7.065, 7.53], [2.186, 2.897, 9.246], [9.395, 5.355, 3.415], [8.038, 8.044, 3.534], [9.438, 1.556, 0.756], [6.483, 9.256, 9.492], [8.462, 5.322, 9.008], [8.205, 1.963, 3.002], [0.816, 1.153, 3.613], [5.519, 2.641, 4.312], [8.086, 7.612, 10.757], [6.058, 0.889, 7.281], [3.882, 2.26, 7.487], [2.917, 9.76, 10.339], [0.524, 2.034, 6.966], [1.121, 10.031, 5.357], [7.25, 6.161, 5.065], [6.032, 5.736, 9.924], [1.404, 2.191, 0.874], [1.737, 8.601, 7.595], [0.248, 0.916, 9.463], [10.535, 3.54, 5.032]], "Si": [[0.579, 9.213, 6.639], [0.483, 3.595, 6.494], [3.805, 3.129, 8.831], [1.977, 9.323, 0.726], [8.177, 1.041, 1.61], [7.156, 4.492, 9.384], [8.003, 8.686, 9.544], [7.263, 1.935, 7.41], [10.799, 4.71, 3.838], [4.38, 2.982, 3.22]], "Y": [[10.272, 0.898, 5.244], [1.474, 6.366, 6.969], [8.555, 8.091, 5.853], [2.601, 10.657, 3.941], [5.267, 7.113, 5.303]]}}, "run_times": ["melt and quench on the learned potential PET-MAD-S 1.6 (with VASP's single points, to correct its pressure), 6 runs (99 atoms): 5,242 to 11,307 s each on 4 vCPUs (AMD EPYC, Intel Xeon).", "r²SCAN+rVV10 relaxation in VASP, 6 runs (99 atoms): 548 to 2,137 s each on 16 vCPUs (AMD EPYC, Intel Xeon).", "r²SCAN response to a field in VASP, 4 runs (99 atoms): 588 to 1,683 s each on 16 vCPUs (AMD EPYC, Intel Xeon).", "r²SCAN+rVV10 force constants in VASP, 4 runs (99 atoms): 723 to 1,589 s each on 16 vCPUs (AMD EPYC, Intel Xeon).", "r²SCAN+rVV10 elastic constants in VASP, 6 runs (99 atoms): 1,388 to 2,339 s each on 16 vCPUs (AMD EPYC, Intel Xeon).", "HSE06 levels in VASP, 4 runs (99 atoms): 131 to 197 s each on 16 vCPUs (AMD EPYC).", "r²SCAN optical spectrum in VASP, 4 runs (99 atoms): 577 to 911 s each on 16 vCPUs (AMD EPYC)."]}